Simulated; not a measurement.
{"formula": "K3LiU2Se6", "space_group": "C2/m", "property": "plasma frequency and Fermi velocity", "method": {"name": "r²SCAN+rVV10", "program": "The DFT code and BoltzTraP2 26.3.1", "known_error": "In our tests on 28 metals, its plasma frequencies missed the measured ones by 13% in the median and were mostly too high, most of all in the magnets Fe and FeSn, at 1.7 and 2.6 times the measured."}, "notes": ["BoltzTraP2 interpolated the bands from 4044 irreducible k-points. The sums over the Fermi surface are at 300 K, without spin–orbit coupling. The plasma frequency is Drude's, unscreened. All electrons are taken to have one mean free path λ, which isn't calculated. Correlations that make electrons heavier are left out.", "In reality an actinide's 5f bands are much changed by spin–orbit coupling and by correlation, which are left out, so these figures are only a rough guide wherever those bands reach the Fermi level.", "These are the figures of the magnetic order that is given, and can change much with that order.", "The remaining notes are on the crystal's structure and ground state.", "A partly filled 5f shell has several states in r²SCAN, and a calculation can end in one that is up to 0.1 eV per atom above the lowest, with another gap and another ranking of the magnetic orders.", "The ground state's moments on uranium are the spins alone, without the orbital moments that spin–orbit coupling brings. The real moments on uranium, and their order, may be quite different, or they may vanish.", "r²SCAN puts the filled 5f levels of uranium too high and the empty ones too low, which can close a gap, and then makes its magnetic order unreliable.", "The ground state's two gaps alone don't show whether spin–orbit coupling has inverted the bands.", "r²SCAN+rVV10 can give a metal moments that are too large, or that the real one lacks, and can choose the wrong order."], "caution": "Some of these results are doubtful; see the notes after them.", "structure": {"cell": {"a": 7.267, "b": 12.589, "c": 7.89, "beta": 107.75}, "sites": [["K", "2a", 0, 0, 0], ["K", "4g", 0, 0.3397, 0], ["Li", "2d", 0, 0.5, 0.5], ["U", "4h", 0, 0.1672, 0.5], ["Se", "4i", 0.2239, 0, 0.704], ["Se", "8j", 0.242, 0.327, 0.7075]], "relaxed_in": "r²SCAN+rVV10", "starting_structure": "a calculated one from the Alexandria database"}, "values": {"plasma_frequency_eV": 0.37, "rms_fermi_velocity_1e5_m_per_s": 1.02, "resistivity_times_mean_free_path_1e-16_ohm_m2": 395, "lowest_plasma_frequency_eV": 0.06, "highest_plasma_frequency_eV": 0.49, "resistivity_times_mean_free_path_along_best_axis_1e-16_ohm_m2": 226, "resistivity_times_mean_free_path_along_worst_axis_1e-16_ohm_m2": null, "spin_polarisation_of_current_percent": 100}, "ground_state": {"method": "r²SCAN+rVV10", "program": "dft", "energy_above_hull_meV_per_atom": 2, "magnetic_order": "ferromagnetic", "kind_of_order_is_decided_in_this_method": false}, "notes_on_the_results": {"notes": ["Those differ slightly, which adds to the error of any difference between the runs, and can by itself fail a check.", "The plasma frequency is 0.49 eV along a, 0.41 along b and 0.06 normal to the ab plane, with a root mean square of 0.37.", "The resistivity times λ is 226 × 10⁻¹⁶ Ω m² along a, 324 along b and 12000 normal to the ab plane, with a harmonic mean of 395. A product of over 999 isn't given as a value, since it is only rough, and the k-mesh's noise can make it far too low.", "The mean plasma frequency is 0.37 eV for the majority spin and 0.00 eV for the minority spin, which add in squares. In these sums the two spins have 0.14 and 0.00 states per eV and atom. With one relaxation time, the current's spin polarisation is 100%, in favour of the majority spin.", "A plasma frequency under 0.2 eV may be mostly the k-mesh's noise.", "In this method it has few carriers, whose number rests on a slight overlap of the bands, so these figures are only rough.", "The remaining notes are on the crystal's structure and ground state.", "The magnetic order is undecided, since the states that were compared may fill their orbitals differently.", "The gap depends on the magnetic order: on the k-points of the final runs in r²SCAN+rVV10, an order with opposed spins at +15.7 meV per U has a gap of about 0.4 eV, where the given order has none.", "The ground state's bands, in r²SCAN+rVV10, touch or overlap only slightly, and that functional can close a real gap."]}, "run_times": {"this_property": ["r²SCAN+rVV10 single point with band energies, 11 runs (12 atoms, 294 k-points, spin-polarised): from 71 s (bands at 185 k-points) to 3.0 min (bands at 674 k-points) on 16 vCPUs (Intel Xeon), summing to 22 min.", "r²SCAN+rVV10 single point with band energies, 15 runs (12 atoms, 294 k-points, spin-polarised): from 2.4 min (bands at 320 k-points) to 8.1 min (bands at 674 k-points) on 16 vCPUs, summing to 76 min.", "BoltzTraP2, band interpolation and Boltzmann transport, 4 runs (12 atoms, 4 bands): from 2 s (75 irreducible k-points) to 7 s (1,379 irreducible k-points) on 4 vCPUs, summing to 14 s.", "BoltzTraP2, band interpolation and Boltzmann transport (12 atoms, 4 bands, 4,044 irreducible k-points): 37 s on 32 vCPUs (AMD EPYC).", "Together these used 26 vCPU-hours."]}}